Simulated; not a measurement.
{"formula": "Ba2NiReO6", "space_group": "Fm-3m", "property": "magnetocrystalline anisotropy and orbital moments", "method": {"name": "r²SCAN with spin–orbit coupling, by second variation with a local stand-in for r²SCAN's exchange–correlation kernel in the spins' response", "program": "dft", "known_error": "On 20 ferromagnetic metals in our tests, given their measured structures and orders, it had the measured easy direction for 15 and the anisotropy constant within a factor of two for 10, but another order can reverse its sign."}, "notes": ["These values belong to the calculated collinear order, which may well not be the real one, and another order would have others.", "The finest k-mesh has 343 points, with 81 empty bands and a smearing of 0.1 eV.", "By its cubic symmetry the crystal has no anisotropy of second order.", "The remaining notes are on the crystal's structure and ground state.", "The magnetic orders were compared without spin–orbit coupling, which is strong on Re, and can change which is lowest.", "r²SCAN+U can choose the wrong magnetic order, or give one to a crystal that really has none."], "caution": "The crystal's structure or ground state is in some doubt; see the notes after the results.", "structure": {"cell": {"a": 8.061}, "sites": [["Ba", "8c", 0.25, 0.25, 0.25], ["Ni", "4a", 0, 0, 0], ["Re", "4b", 0.5, 0.5, 0.5], ["O", "24e", 0.2611, 0, 0]], "relaxed_in": "r²SCAN+U (U = 2.4 eV on Ni)", "starting_structure": "a calculated one from the Materials Project"}, "values": {"anisotropy_constant_MJ_per_m3": null}, "ground_state": {"method": "r²SCAN+U", "program": "dft", "energy_above_hull_meV_per_atom": 29, "magnetic_order": "ferromagnetic"}, "notes_on_the_results": {"notes": ["None of the figures below is given as a value, since it is an oxide or a halide that comes out as a metal, which is often false and then spoils the anisotropy.", "Spin–orbit coupling is added to the collinear state by second variation. In r²SCAN the spin moments within atomic spheres are Ni 1.71, Re 0.48, O 0.06 μB. This calculation leaves out the U, so its moments and gap differ from the ground state's. The net spin moment gives μ₀M = 0.27 T.", "Orbital moments within atomic spheres, in second variation, with the spins along a, and positive where parallel to the atom's spin: Ni 0.087; Re −0.319; O −0.010 μB.", "The remaining notes are on the crystal's structure and ground state.", "The lowest calculated mixture of competing phases rests on the fitted energy of Ni, with which that metal's compounds are usually off by 0.1 eV for each of its atoms, and seldom by over 0.3. Alloys and other metal-rich compounds of Ni are left out in r²SCAN+U, and one of them might lower the mixture.", "The Re ions lie on a symmetry axis and, by a rough count from the net moment, may have their d level partly filled. Uniform strains that split it led to no clearly lower state, but no run started from a Jahn–Teller distortion that alternates from ion to ion. So r²SCAN+U could have missed a gap that needs such a distortion, or an order of the orbitals or charges.", "The crystal comes out as a metal with its U, which suits insulators: a U favours moments, and an order of charges or orbitals that would open a gap can be missed.", "Spin–orbit coupling takes the ground state's density of states at the Fermi level from 0.49 to 0.32 per eV per atom."]}, "run_times": {"this_property": ["r²SCAN single point with force-theorem magnetic anisotropy (10 atoms, 7×7×7 k-mesh, spin-polarised): 29 s on 4 vCPUs (AMD EPYC)."]}}